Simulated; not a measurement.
{"formula": "LuSe2Br2", "space_group": "P-1", "property": "spin–orbit splittings at the band edges", "method": {"name": "r²SCAN with spin–orbit coupling", "program": "dft", "known_error": "In our tests on 11 semiconductors with no atom heavier than tellurium, r²SCAN's split-off energies were typically 5% under the measured ones (in Carrier and Wei, arXiv:cond-mat/0403409), while its gaps are usually too narrow, and its spin splittings have had only one test against measurement (Sakano et al., arXiv:1205.3005)."}, "notes": ["The bands, and so the gap, were made self-consistent with spin–orbit coupling, with no atom moved.", "The crystal has an inversion, which with time reversal keeps every level twofold, so no band's spins are split.", "Coordinates of k are in the reciprocal axes of the conventional cell.", "The remaining notes are on the crystal's structure and ground state.", "The gap in r²SCAN+rVV10 is typically 20 to 30% too narrow, by our tests."], "structure": {"cell": {"a": 7.06, "b": 7.626, "c": 7.86, "alpha": 121.56, "beta": 87.1, "gamma": 117.17}, "sites": [["Lu", "2i", 0.1626, 0.3261, 0.4969], ["Se", "2i", 0.069, 0.1919, 0.794], ["Se", "2i", 0.2382, 0.9511, 0.4269], ["Br", "2i", 0.1519, 0.7315, 0.7649], ["Br", "2i", 0.4105, 0.3871, 0.2347]], "relaxed_in": "r²SCAN+rVV10", "starting_structure": "a calculated one from the Alexandria database"}, "values": {"r²SCAN_gap_without_the_coupling_eV": 1.37, "r²SCAN_gap_with_the_coupling_eV": 1.36, "valence_top_at": "zone-boundary point k = (0.5, 0, −0.5)", "conduction_bottom_at": "near k = (−0.17, 0.42, 0.06)", "valence_spin_splitting_meV": 0, "valence_spin_splitting_coefficient_α_eV_Å": 0, "conduction_spin_splitting_meV": 0, "conduction_spin_splitting_coefficient_α_eV_Å": 0}, "ground_state": {"method": "r²SCAN+rVV10", "program": "dft", "energy_above_hull_meV_per_atom": 75, "magnetic_order": "none"}, "notes_on_the_results": {"notes": ["Without the coupling, neither edge is a threefold level that lies clear of the other bands, so no split-off energy is given."]}, "run_times": {"this_property": ["r²SCAN single point (10 atoms, 36 k-points): 23 s on 4 vCPUs (Intel Xeon).", "r²SCAN single point (10 atoms, 150 k-points): 16 s on 16 vCPUs (Intel Xeon).", "r²SCAN single point with band energies, 3 runs (10 atoms, 36 k-points): from 12 s (bands at 60 k-points) to 21 s (bands at 156 k-points) on 16 vCPUs (Intel Xeon), summing to 48 s.", "r²SCAN+SOC single point with band energies (10 atoms, 36 k-points, with a search for the band edges over many further k-points): 33 s on 16 vCPUs (Intel Xeon).", "Together these used 27 vCPU-minutes."]}}